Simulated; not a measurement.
{"formula": "Na3Ba3Sb2As", "space_group": "P-62m", "property": "relaxed structure and formation energy", "method": {"name": "r²SCAN+rVV10", "program": "dft"}, "notes": ["A learned potential took the relaxation's first steps, and DFT finished it. No distortion of lower symmetry was looked for, except any that an order of spins or orbitals brings, so the crystal may be unstable against one.", "The values with spin–orbit coupling rest on a further run, with no atom moved. All the others leave it out.", "The hull is built from a list of measured and predicted phases of these elements, in the same method. Most of those were relaxed by a learned potential and then loosely by DFT, which in a few left the potential's cell as it was.", "Our list of phases has no other structure of this formula, so none was compared.", "Without spin–orbit coupling, a narrow gap in r²SCAN+rVV10 of a compound of Sb, Te, Hg or Tl can be too wide as well as too narrow."], "values": {"formation_energy_eV_per_atom": -1.058, "energy_above_hull_meV_per_atom": 15, "cohesive_energy_eV_per_atom": 3.14, "band_gap_eV": 1.06, "gap_is_direct": true, "least_direct_gap_eV": 1.06, "density_g_per_cm3": 4.41, "volume_Å3_per_atom": 33.45, "magnetic_order": "none", "formation_energy_with_spin_orbit_eV_per_atom": -1.059, "band_gap_with_spin_orbit_eV": 1.01, "least_direct_gap_with_spin_orbit_eV": 1.01, "dimensions_of_bonding": 3, "is_polar": false, "nearest_neighbours_Å": {"Na–As": 3.17, "Na–Sb": 3.28, "Ba–As": 3.36}, "neighbours": {"Na": "2 As at 3.17 Å and 2 Sb at 3.28 Å", "Ba": "1 As at 3.36 Å and 4 Sb at 3.56 Å", "Sb": "3 Na at 3.28 Å and 6 Ba at 3.56 Å", "As": "6 Na at 3.17 Å and 3 Ba at 3.36 Å"}, "shortest_distances_of_other_pairs_Å": {"Na–Na": 3.41, "Na–Ba": 3.84}, "lowest_mixture_of_other_formulas": [{"formula": "NaBaSb", "space_group": "P-62m", "share_of_atoms": 0.667, "formation_energy_eV_per_atom": -1.067, "structure_is_by_analogy": true}, {"formula": "NaBaAs", "space_group": "P-62m", "share_of_atoms": 0.333, "formation_energy_eV_per_atom": -1.082, "structure_is_by_analogy": true}], "energy_above_that_mixture_meV_per_atom": 15}, "structure": {"cell": {"a": 8.366, "c": 4.968}, "sites": [["Na", "3f", 0.2355, 0, 0], ["Ba", "3g", 0.5983, 0, 0.5], ["Sb", "2c", "1/3", "2/3", 0], ["As", "1b", 0, 0, 0.5]], "relaxed_in": "r²SCAN+rVV10", "before_relaxation": {"source": "a calculated one from the Open Quantum Materials Database", "space_group": "P-62m", "cell": {"a": 8.456, "c": 4.978}, "sites": [["Na", "3f", 0.2344, 0, 0], ["Ba", "3g", 0.5983, 0, 0.5], ["Sb", "2c", "1/3", "2/3", 0], ["As", "1b", 0, 0, 0.5]]}}, "notes_on_the_results": {"notes": ["The formation energy is relative to bcc Na, bcc Ba, rhombohedral Sb and grey As.", "No moments survive from a start with parallel spins.", "The band gap is direct, at Γ."], "on_the_method": {"known_error": "On compounds with a large volume per atom in our tests, it missed measured formation enthalpies by 0.06 eV per atom and volumes by 1.7% on average. Its competing phases and elements may have used any of our builds. Put on one zero, their energies agreed within 0.13 meV per atom in nine of ten, but about one magnetic run in fifty ended in another state."}}, "run_times": {"relaxation_and_ground_state": ["The learned potential PET-MAD, first guess at the structure, which DFT may not use (9 atoms): 12 s on 4 vCPUs (AMD EPYC).", "r²SCAN+rVV10 single point, 3 runs (9 atoms): from 10 s (36 k-points) to 21 s (200 k-points) on 4 vCPUs, summing to 43 s.", "r²SCAN+rVV10 relaxation (9 atoms, 45 k-points, 5 steps): 13 s on 4 vCPUs (AMD EPYC).", "r²SCAN+rVV10 single point with band energies, 2 runs (9 atoms, 45 k-points): 12 s (bands at 3 k-points) and 25 s (bands at 49 k-points) on 4 vCPUs (Intel Xeon).", "r²SCAN+rVV10+SOC single point with band energies (9 atoms, 36 k-points, bands at 9 k-points): 8 s on 16 vCPUs (AMD EPYC).", "Together these used 9.1 vCPU-minutes."]}}